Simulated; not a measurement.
{"formula": "CdSeO3·H2O", "space_group": "Pnma", "property": "Bader charges", "method": {"name": "r²SCAN+rVV10, with Bader's analysis of the density", "program": "our DFT code", "known_error": "In our tests on over 100 crystals, our DFT code's and VASP's mean charges of an element differed by 0.01 e in the median, and by about 0.3 e at most, in perchlorates, where our DFT code's match a calculation with all the electrons."}, "notes": ["Sites are numbered by element in the order of the structure's list, and are given only where an element's atoms differ by 0.05 e or more.", "A Bader charge is not an oxidation state: in a salt it's usually smaller, and in an alloy it also counts how the atoms share the space.", "Our own script averages the atoms' charges, and gives any maximum of the density on a bond between two like atoms of a non-metal or metalloid to those atoms.", "The remaining notes are on the crystal's structure and ground state.", "The gap in r²SCAN+rVV10 is typically 20 to 30% too narrow, by our tests."], "structure": {"cell": {"a": 12.859, "b": 5.878, "c": 5.004}, "sites": [["Cd", "4c", 0.226, 0.25, 0.0964], ["H", "8d", 0.1072, 0.1187, 0.5431], ["Se", "4c", 0.4123, 0.25, 0.5056], ["O", "4c", 0.1009, 0.25, 0.4238], ["O", "4c", 0.3651, 0.25, 0.8145], ["O", "8d", 0.1551, 0.5314, 0.8507]], "relaxed_in": "r²SCAN+rVV10", "starting_structure": "a measured one from the Crystallography Open Database"}, "values": {"mean_charges_e": {"Cd": 1.4, "H": 0.63, "Se": 2.05, "O": -1.18}, "charges_of_unlike_sites_e": {"O1": -1.24, "O2": -1.15, "O3": -1.16}, "mean_basin_volumes_Å3": {"Cd": 14.4, "H": 1.8, "Se": 16.0, "O": 15.1}}, "ground_state": {"method": "r²SCAN+rVV10", "program": "our DFT code", "energy_above_hull_meV_per_atom": 11, "magnetic_order": "none"}, "run_times": {"this_property": ["Our DFT code, r²SCAN+rVV10 single point with Bader charges (32 atoms, 120 k-points): 16 s on 16 vCPUs (AMD EPYC)."]}}